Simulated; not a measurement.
{"material": "β-Al₁.₅In₀.₂₅Ga₀.₂₅O₃/β-Al₁.₂₅Ga₀.₇₅O₃ on β-Ga₂O₃(010)", "family": "junctions of β-Ga₂O₃'s alloys", "design": {"substrate": "beta-Ga2O3", "face": "010", "first": "beta-Al1.5In0.25Ga0.25O3", "second": "beta-Al1.25Ga0.75O3"}, "junction": "β-Al₁.₅In₀.₂₅Ga₀.₂₅O₃/β-Al₁.₂₅Ga₀.₇₅O₃ on β-Ga₂O₃(010)", "structure": "β-gallia", "substrate": "β-Ga₂O₃", "face": "(010)", "method": {"program": "dft", "version": "0.2.0 for most permittivities and relaxations of superlattices", "settings": "PAW at 520 eV. Each layer is relaxed in r²SCAN as a strained bulk crystal. Its band edges are those of a dielectric-dependent hybrid, which is PBE0 with its share of exact exchange set once to the inverse of the layer's electronic permittivity in r²SCAN. r²SCAN adds the shifts from a finer k-mesh and from spin–orbit coupling. The potentials at the atoms of an r²SCAN superlattice line up the two layers, whose middles are held while the interfaces relax, and the barriers are the mean of its two interfaces'."}, "check_against_measurements": {"summary": "The barrier for electrons was compared with 10 measured junctions of β-(Al,Ga)₂O₃ on β-Ga₂O₃ (Bhuiyan et al., 2020, 2021 and 2023; Wakabayashi et al., 2018), each a valence offset from photoemission plus measured gaps, with up to 52% Al, which was rounded to eighths. Its mean error was 0.07 eV in a value and 0.12 eV in a change between two junctions, but nine of the ten come from one laboratory and are uncertain by 0.15 to 0.2 eV, and four are on (100), which isn't offered here since its calculated value depends by up to 0.2 eV on where the alloy's cell is cut. The barrier for holes, on which the type of alignment rests, failed its check, and the face's effect, alloys with In or more Al, other substrates and the gaps are unchecked.", "properties": {"barrier for electrons": {"bar": "met", "least_change_taken_as_resolved": "0.2 eV"}}, "failed": {"barrier for holes": "an error in a change of 0.133 eV, against a bar of 0.06 and 0.125 for predicting no change"}}, "warnings": "An alloy is one small ordered cell, the interfaces are undoped, and the atoms don't vibrate. Whether a layer could be grown, or would relax its strain, separate or take another structure, is untested.", "definitions": "The barrier for electrons is the second layer's conduction edge less the first's, and that for holes is the first's valence edge less the second's. Of the four methods, the last is the result, and the only one that the check against measurements speaks of. The substrate only sets the lattice in the plane. Strain is positive under tension, against a lattice that in an alloy is interpolated linearly between calculated ones.", "barriers_from_the_first_layer_into_the_second_eV": {"r²SCAN": {"electrons": 0.284, "holes": -0.099}, "HSE06": {"electrons": 0.325, "holes": -0.088}, "dielectric-dependent hybrid": {"electrons": 0.315, "holes": -0.123}, "that hybrid with spin–orbit coupling": {"electrons": 0.315, "holes": -0.123}}, "calculated_alignment": "staggered (type II)", "layers": [{"material": "β-Al₁.₅In₀.₂₅Ga₀.₂₅O₃", "is_an_ordered_model_of_an_alloy": true, "strains_along_the_cell_vectors_in_the_plane_percent": [1.57, 1.26], "principal_strains_in_the_plane_percent": [1.03, 1.67], "strain_along_the_growth_percent": -0.57, "mean_bonds_A": {"In–O": 2.14, "Al–O": 1.959, "Al–O in tetrahedra": 1.788, "Ga–O in tetrahedra": 1.832}, "electronic_permittivity_r2scan": 3.22, "share_of_exact_exchange": 0.311, "orbitals_of_the_edges_r2scan": {"valence": {"O 2p": 0.979, "Al 3p": 0.013}, "conduction": {"O 2s": 0.271, "O 2p": 0.119, "In 5s": 0.227, "Al 3s": 0.195, "Al 3p": 0.02, "Ga 4s": 0.154, "Ga 4p": 0.01}}, "gap_eV": {"r²SCAN": 3.729, "HSE06": 4.81, "dielectric-dependent hybrid": 6.175, "that hybrid with spin–orbit coupling": 6.176}, "structure_before_relaxing_A": {"symbols": ["O", "O", "O", "O", "O", "O", "O", "O", "O", "O", "O", "O", "In", "Al", "Al", "Al", "Al", "Al", "Ga", "Al"], "cell": [[5.809, 0.0, 0.0], [-2.925066, 11.899769, 0.0], [0.0, 0.0, 2.964996]], "positions": [[0.156354, 1.963462, 0.0], [2.764431, 2.05866, 0.0], [0.04208, 5.902285, 0.0], [2.841854, 5.997484, 0.0], [0.119503, 9.841109, 0.0], [2.72758, 9.936307, 0.0], [4.304387, 0.047599, 1.482498], [1.582036, 3.891225, 1.482498], [4.190113, 3.986423, 1.482498], [-1.306179, 7.913346, 1.482498], [1.301898, 8.008545, 1.482498], [-1.420453, 11.85217, 1.482498], [2.990452, 4.045922, 0.0], [-0.106518, 7.853848, 0.0], [1.356015, 1.903963, 1.482498], [1.527919, 9.995806, 1.482498], [4.354899, 1.070979, 0.0], [-1.470965, 10.82879, 0.0], [-0.008432, 4.878905, 1.482498], [2.892366, 7.020864, 1.482498]]}, "structure_after_relaxing_A": {"symbols": ["O", "O", "O", "O", "O", "O", "O", "O", "O", "O", "O", "O", "In", "Al", "Al", "Al", "Al", "Al", "Ga", "Al"], "cell": [[5.809, 0.0, 0.0], [-2.925066, 11.899769, 0.0], [0.0, 0.0, 2.971924]], "positions": [[0.13476, 1.704797, -0.0], [2.718305, 1.854453, 0.0], [0.120768, 6.057026, 0.0], [2.886098, 6.268058, 0.0], [0.092887, 9.857814, -0.0], [2.696955, 10.00738, 0.0], [4.272882, 0.004858, 1.485962], [1.425205, 3.748641, 1.485962], [4.359818, 3.965542, 1.485962], [-1.239926, 7.943781, 1.485962], [1.340936, 8.121024, 1.485962], [-1.448639, 11.724674, 1.485962], [2.936573, 4.087418, 0.0], [-0.048732, 7.940685, -0.0], [1.30665, 1.702441, 1.485962], [1.496488, 10.046925, 1.485962], [4.316348, 0.968575, 0.0], [-1.495926, 10.773087, 0.0], [0.032327, 4.988438, 1.485962], [2.935563, 7.232073, 1.485962]]}}, {"material": "β-Al₁.₂₅Ga₀.₇₅O₃", "is_an_ordered_model_of_an_alloy": true, "strains_along_the_cell_vectors_in_the_plane_percent": [2.09, 2.33], "principal_strains_in_the_plane_percent": [2.06, 2.43], "strain_along_the_growth_percent": -1.56, "mean_bonds_A": {"Al–O": 1.946, "Al–O in tetrahedra": 1.797, "Ga–O in tetrahedra": 1.852}, "electronic_permittivity_r2scan": 3.28, "share_of_exact_exchange": 0.305, "orbitals_of_the_edges_r2scan": {"valence": {"O 2p": 0.98, "Al 3p": 0.006, "Ga 4p": 0.006}, "conduction": {"O 2s": 0.295, "O 2p": 0.07, "Al 3s": 0.232, "Al 3p": 0.006, "Ga 4s": 0.376, "Ga 4p": 0.022}}, "gap_eV": {"r²SCAN": 3.914, "HSE06": 5.047, "dielectric-dependent hybrid": 6.367, "that hybrid with spin–orbit coupling": 6.367}, "structure_before_relaxing_A": {"symbols": ["O", "O", "O", "O", "O", "O", "O", "O", "O", "O", "O", "O", "Al", "Al", "Al", "Al", "Al", "Ga", "Ga", "Ga"], "cell": [[5.809, 0.0, 0.0], [-2.925066, 11.899769, 0.0], [0.0, 0.0, 2.918885]], "positions": [[0.156354, 1.963462, 0.0], [2.764431, 2.05866, 0.0], [0.04208, 5.902285, 0.0], [2.841854, 5.997484, 0.0], [0.119503, 9.841109, 0.0], [2.72758, 9.936307, 0.0], [4.304387, 0.047599, 1.459442], [1.582036, 3.891225, 1.459442], [4.190113, 3.986423, 1.459442], [-1.306179, 7.913346, 1.459442], [1.301898, 8.008545, 1.459442], [-1.420453, 11.85217, 1.459442], [2.990452, 4.045922, 0.0], [-0.106518, 7.853848, 0.0], [1.356015, 1.903963, 1.459442], [1.527919, 9.995806, 1.459442], [4.354899, 1.070979, 0.0], [-1.470965, 10.82879, 0.0], [-0.008432, 4.878905, 1.459442], [2.892366, 7.020864, 1.459442]]}, "structure_after_relaxing_A": {"symbols": ["O", "O", "O", "O", "O", "O", "O", "O", "O", "O", "O", "O", "Al", "Al", "Al", "Al", "Al", "Ga", "Ga", "Ga"], "cell": [[5.809, 0.0, 0.0], [-2.925066, 11.899769, 0.0], [0.0, 0.0, 2.911936]], "positions": [[0.163925, 1.878439, 0.0], [2.797499, 2.056325, 0.0], [0.053176, 5.965688, 0.0], [2.836162, 5.921722, 0.0], [0.130848, 9.830662, 0.0], [2.664833, 9.999186, 0.0], [4.303023, 0.070143, 1.455968], [1.584389, 3.829642, 1.455968], [4.149592, 4.006646, 1.455968], [-1.25969, 7.895209, 1.455968], [1.298085, 8.052184, 1.455968], [-1.403967, 11.906521, 1.455968], [2.960225, 4.025649, 0.0], [-0.058758, 7.851049, 0.0], [1.377301, 1.873881, 1.455968], [1.480697, 10.052212, 1.455968], [4.361417, 1.082642, 0.0], [-1.487827, 10.809181, 0.0], [-0.015688, 4.853231, 1.455968], [2.904098, 7.037479, 1.455968]]}}], "superlattice": {"thicknesses_A": {"β-Al₁.₂₅Ga₀.₇₅O₃": 10.2, "β-Al₁.₅In₀.₂₅Ga₀.₂₅O₃": 10.4}, "atoms_held": [2, 5, 9, 12, 16, 19, 22, 25, 29, 32, 36, 39, 44, 47, 50, 53, 58, 61, 64, 67, 71, 74, 78, 81, 85, 88, 93, 96, 100, 103, 107, 110, 113, 116, 121, 124, 127, 130, 135, 138], "structure_before_relaxing_A": {"symbols": ["O", "O", "O", "O", "O", "O", "O", "O", "O", "O", "O", "O", "O", "O", "O", "O", "O", "O", "O", "O", "O", "O", "O", "O", "O", "O", "O", "O", "O", "O", "O", "O", "O", "O", "O", "O", "O", "O", "O", "O", "O", "O", "Al", "Al", "Al", "Al", "Al", "Al", "Al", "Al", "Al", "Al", "Al", "Al", "Al", "Al", "Al", "Al", "Al", "Al", "Ga", "Ga", "Ga", "Ga", "Ga", "Ga", "Ga", "Ga", "Ga", "Ga", "O", "O", "O", "O", "O", "O", "O", "O", "O", "O", "O", "O", "O", "O", "O", "O", "O", "O", "O", "O", "O", "O", "O", "O", "O", "O", "O", "O", "O", "O", "O", "O", "O", "O", "O", "O", "O", "O", "O", "O", "O", "O", "In", "In", "In", "Al", "Al", "Al", "Al", "Al", "Al", "Al", "Al", "Al", "Al", "Al", "Al", "Al", "Al", "Al", "Al", "Al", "Al", "Ga", "Ga", "Ga", "Ga", "Al", "Al", "Al"], "cell": [[5.809, 0.0, 0.0], [-2.925066, 11.899769, 0.0], [0.0, 0.0, 20.59351]], "positions": [[0.163925, 1.878439, 0.0], [0.163925, 1.878439, 2.911936], [0.163925, 1.878439, 5.823872], [0.163925, 1.878439, 8.735808], [2.797499, 2.056325, 2.911936], [2.797499, 2.056325, 5.823872], [2.797499, 2.056325, 8.735808], [0.053176, 5.965688, 0.0], [0.053176, 5.965688, 2.911936], [0.053176, 5.965688, 5.823872], [0.053176, 5.965688, 8.735808], [2.836162, 5.921722, 2.911936], [2.836162, 5.921722, 5.823872], [2.836162, 5.921722, 8.735808], [0.130848, 9.830662, 0.0], [0.130848, 9.830662, 2.911936], [0.130848, 9.830662, 5.823872], [0.130848, 9.830662, 8.735808], [2.664833, 9.999186, 2.911936], [2.664833, 9.999186, 5.823872], [2.664833, 9.999186, 8.735808], [4.303023, 0.070143, 1.455968], [4.303023, 0.070143, 4.367904], [4.303023, 0.070143, 7.27984], [1.584389, 3.829642, 1.455968], [1.584389, 3.829642, 4.367904], [1.584389, 3.829642, 7.27984], [1.584389, 3.829642, 10.191776], [4.149592, 4.006646, 1.455968], [4.149592, 4.006646, 4.367904], [4.149592, 4.006646, 7.27984], [-1.25969, 7.895209, 1.455968], [-1.25969, 7.895209, 4.367904], [-1.25969, 7.895209, 7.27984], [-1.25969, 7.895209, 10.191776], [1.298085, 8.052184, 1.455968], [1.298085, 8.052184, 4.367904], [1.298085, 8.052184, 7.27984], [1.521099, 0.006752, 1.455968], [1.521099, 0.006752, 4.367904], [1.521099, 0.006752, 7.27984], [1.521099, 0.006752, 10.191776], [2.960225, 4.025649, 0.0], [2.960225, 4.025649, 2.911936], [2.960225, 4.025649, 5.823872], [2.960225, 4.025649, 8.735808], [-0.058758, 7.851049, 2.911936], [-0.058758, 7.851049, 5.823872], [-0.058758, 7.851049, 8.735808], [1.377301, 1.873881, 1.455968], [1.377301, 1.873881, 4.367904], [1.377301, 1.873881, 7.27984], [1.480697, 10.052212, 1.455968], [1.480697, 10.052212, 4.367904], [1.480697, 10.052212, 7.27984], [1.480697, 10.052212, 10.191776], [4.361417, 1.082642, 0.0], [4.361417, 1.082642, 2.911936], [4.361417, 1.082642, 5.823872], [4.361417, 1.082642, 8.735808], [-1.487827, 10.809181, 2.911936], [-1.487827, 10.809181, 5.823872], [-1.487827, 10.809181, 8.735808], [-0.015688, 4.853231, 1.455968], [-0.015688, 4.853231, 4.367904], [-0.015688, 4.853231, 7.27984], [2.904098, 7.037479, 1.455968], [2.904098, 7.037479, 4.367904], [2.904098, 7.037479, 7.27984], [2.904098, 7.037479, 10.191776], [0.13476, 1.704797, 11.677738], [0.13476, 1.704797, 14.649662], [0.13476, 1.704797, 17.621586], [2.718305, 1.854453, 11.677738], [2.718305, 1.854453, 14.649662], [2.718305, 1.854453, 17.621586], [2.718305, 1.854453, 0.0], [0.120768, 6.057026, 11.677738], [0.120768, 6.057026, 14.649662], [0.120768, 6.057026, 17.621586], [2.886098, 6.268058, 11.677738], [2.886098, 6.268058, 14.649662], [2.886098, 6.268058, 17.621586], [2.886098, 6.268058, 0.0], [0.092887, 9.857814, 11.677738], [0.092887, 9.857814, 14.649662], [0.092887, 9.857814, 17.621586], [2.696955, 10.00738, 11.677738], [2.696955, 10.00738, 14.649662], [2.696955, 10.00738, 17.621586], [2.696955, 10.00738, 0.0], [4.272882, 0.004858, 10.191776], [4.272882, 0.004858, 13.1637], [4.272882, 0.004858, 16.135624], [4.272882, 0.004858, 19.107548], [1.425205, 3.748641, 13.1637], [1.425205, 3.748641, 16.135624], [1.425205, 3.748641, 19.107548], [4.359818, 3.965542, 10.191776], [4.359818, 3.965542, 13.1637], [4.359818, 3.965542, 16.135624], [4.359818, 3.965542, 19.107548], [-1.239926, 7.943781, 13.1637], [-1.239926, 7.943781, 16.135624], [-1.239926, 7.943781, 19.107548], [1.340936, 8.121024, 10.191776], [1.340936, 8.121024, 13.1637], [1.340936, 8.121024, 16.135624], [1.340936, 8.121024, 19.107548], [-1.448639, 11.724674, 13.1637], [-1.448639, 11.724674, 16.135624], [-1.448639, 11.724674, 19.107548], [2.936573, 4.087418, 11.677738], [2.936573, 4.087418, 14.649662], [2.936573, 4.087418, 17.621586], [-0.048732, 7.940685, 11.677738], [-0.048732, 7.940685, 14.649662], [-0.048732, 7.940685, 17.621586], [-0.048732, 7.940685, 0.0], [1.30665, 1.702441, 10.191776], [1.30665, 1.702441, 13.1637], [1.30665, 1.702441, 16.135624], [1.30665, 1.702441, 19.107548], [1.496488, 10.046925, 13.1637], [1.496488, 10.046925, 16.135624], [1.496488, 10.046925, 19.107548], [4.316348, 0.968575, 11.677738], [4.316348, 0.968575, 14.649662], [4.316348, 0.968575, 17.621586], [-1.495926, 10.773087, 11.677738], [-1.495926, 10.773087, 14.649662], [-1.495926, 10.773087, 17.621586], [-1.495926, 10.773087, 0.0], [0.032327, 4.988438, 10.191776], [0.032327, 4.988438, 13.1637], [0.032327, 4.988438, 16.135624], [0.032327, 4.988438, 19.107548], [2.935563, 7.232073, 13.1637], [2.935563, 7.232073, 16.135624], [2.935563, 7.232073, 19.107548]]}, "structure_after_relaxing_A": {"symbols": ["O", "O", "O", "O", "O", "O", "O", "O", "O", "O", "O", "O", "O", "O", "O", "O", "O", "O", "O", "O", "O", "O", "O", "O", "O", "O", "O", "O", "O", "O", "O", "O", "O", "O", "O", "O", "O", "O", "O", "O", "O", "O", "Al", "Al", "Al", "Al", "Al", "Al", "Al", "Al", "Al", "Al", "Al", "Al", "Al", "Al", "Al", "Al", "Al", "Al", "Ga", "Ga", "Ga", "Ga", "Ga", "Ga", "Ga", "Ga", "Ga", "Ga", "O", "O", "O", "O", "O", "O", "O", "O", "O", "O", "O", "O", "O", "O", "O", "O", "O", "O", "O", "O", "O", "O", "O", "O", "O", "O", "O", "O", "O", "O", "O", "O", "O", "O", "O", "O", "O", "O", "O", "O", "O", "O", "In", "In", "In", "Al", "Al", "Al", "Al", "Al", "Al", "Al", "Al", "Al", "Al", "Al", "Al", "Al", "Al", "Al", "Al", "Al", "Al", "Ga", "Ga", "Ga", "Ga", "Al", "Al", "Al"], "cell": [[5.809, 0.0, 0.0], [-2.925066, 11.899769, 0.0], [0.0, 0.0, 20.59351]], "positions": [[0.166042, 1.796096, -0.026055], [0.173947, 1.852639, 2.890978], [0.163925, 1.878439, 5.823872], [0.169471, 1.8002, 8.744455], [2.796486, 2.046849, 2.89819], [2.797499, 2.056325, 5.823872], [2.793724, 2.022988, 8.732216], [0.075822, 6.014657, 0.014464], [0.051994, 5.970832, 2.913981], [0.053176, 5.965688, 5.823872], [0.076173, 6.015077, 8.711425], [2.824871, 5.933223, 2.891162], [2.836162, 5.921722, 5.823872], [2.83781, 5.944669, 8.784012], [0.083683, 9.849132, -0.019085], [0.12896, 9.830535, 2.910903], [0.130848, 9.830662, 5.823872], [0.131988, 9.835001, 8.728829], [2.663173, 10.009139, 2.907159], [2.664833, 9.999186, 5.823872], [2.65927, 9.987316, 8.745152], [4.291477, 0.058373, 1.44853], [4.303023, 0.070143, 4.367904], [4.30127, 0.061635, 7.273342], [1.577631, 3.832046, 1.451156], [1.584389, 3.829642, 4.367904], [1.582675, 3.827723, 7.270587], [1.517111, 3.783948, 10.066899], [4.135282, 4.036092, 1.476304], [4.149592, 4.006646, 4.367904], [4.150435, 4.015938, 7.247148], [-1.268028, 7.899211, 1.447864], [-1.25969, 7.895209, 4.367904], [-1.265928, 7.900933, 7.278469], [-1.236426, 7.938318, 10.198511], [1.29927, 8.073775, 1.436796], [1.298085, 8.052184, 4.367904], [1.300696, 8.056885, 7.278344], [1.518787, -0.055136, 1.374767], [1.521099, 0.006752, 4.367904], [1.523434, -0.013005, 7.29483], [1.494406, -0.087107, 10.277296], [2.942219, 4.027999, 0.04488], [2.951433, 4.028976, 2.921441], [2.960225, 4.025649, 5.823872], [2.95275, 4.00907, 8.672378], [-0.064736, 7.861967, 2.906754], [-0.058758, 7.851049, 5.823872], [-0.055858, 7.887272, 8.729555], [1.382026, 1.828165, 1.428172], [1.377301, 1.873881, 4.367904], [1.376665, 1.846812, 7.288505], [1.489594, 10.052324, 1.435804], [1.480697, 10.052212, 4.367904], [1.481416, 10.05184, 7.279584], [1.484263, 10.052209, 10.218645], [4.348646, 1.047432, -0.023564], [4.362204, 1.070009, 2.903092], [4.361417, 1.082642, 5.823872], [4.352255, 1.051934, 8.742269], [-1.486593, 10.816422, 2.891203], [-1.487827, 10.809181, 5.823872], [-1.493665, 10.793111, 8.760546], [-0.02237, 4.871338, 1.451188], [-0.015688, 4.853231, 4.367904], [-0.016804, 4.865077, 7.281565], [2.896168, 7.034041, 1.415241], [2.904098, 7.037479, 4.367904], [2.901896, 7.033856, 7.291845], [2.914078, 7.131245, 10.207029], [0.132096, 1.774359, 11.686423], [0.13476, 1.704797, 14.649662], [0.135541, 1.748686, 17.625685], [2.730381, 1.877089, 11.687767], [2.718305, 1.854453, 14.649662], [2.724895, 1.869526, 17.620218], [2.788195, 2.020095, -0.013942], [0.082362, 6.003689, 11.648932], [0.120768, 6.057026, 14.649662], [0.08583, 6.004133, 17.660058], [2.868341, 6.195888, 11.781517], [2.886098, 6.268058, 14.649662], [2.870126, 6.237782, 17.582432], [2.838191, 5.991674, -0.119524], [0.089717, 9.860705, 11.67875], [0.092887, 9.857814, 14.649662], [0.085228, 9.844805, 17.640646], [2.696569, 10.018247, 11.684812], [2.696955, 10.00738, 14.649662], [2.692012, 10.021962, 17.62344], [2.698814, 10.032849, -0.021376], [4.285686, 0.036121, 10.196572], [4.277464, 0.009892, 13.161107], [4.272882, 0.004858, 16.135624], [4.277207, 0.031965, 19.113215], [1.444188, 3.747279, 13.145372], [1.425205, 3.748641, 16.135624], [1.512241, 3.785692, 19.239086], [4.258669, 3.980992, 9.993062], [4.364674, 3.947384, 13.150435], [4.359818, 3.965542, 16.135624], [4.244592, 3.987036, 19.308375], [-1.238835, 7.94526, 13.162922], [-1.239926, 7.943781, 16.135624], [-1.27726, 7.893736, 19.113009], [1.293846, 8.098292, 10.21213], [1.336042, 8.119526, 13.160859], [1.340936, 8.121024, 16.135624], [1.340133, 8.082341, 19.112852], [-1.450985, 11.741729, 13.17803], [-1.448639, 11.724674, 16.135624], [-1.434874, 11.769194, 19.087131], [2.974254, 4.072673, 11.622331], [2.936573, 4.087418, 14.649662], [2.958263, 4.084679, 17.6739], [-0.053271, 7.91213, 11.681496], [-0.048732, 7.940685, 14.649662], [-0.063433, 7.909749, 17.638105], [-0.068686, 7.890808, -0.015925], [1.33811, 1.783089, 10.217693], [1.311899, 1.730333, 13.174464], [1.30665, 1.702441, 16.135624], [1.341652, 1.762859, 19.100781], [1.493259, 10.048688, 13.163895], [1.496488, 10.046925, 16.135624], [1.492997, 10.044649, 19.104788], [4.330349, 0.990307, 11.686997], [4.316348, 0.968575, 14.649662], [4.325987, 0.97792, 17.619471], [-1.494769, 10.784667, 11.703696], [-1.495926, 10.773087, 14.649662], [-1.49533, 10.780052, 17.62314], [-1.491643, 10.797122, -0.03886], [0.016052, 4.910921, 10.160379], [0.041342, 4.972558, 13.163428], [0.032327, 4.988438, 16.135624], [0.007775, 4.912912, 19.155137], [2.934729, 7.237207, 13.188213], [2.935563, 7.232073, 16.135624], [2.911481, 7.125884, 19.101353]]}}, "run_times": ["r²SCAN relaxation of a strained layer in the DFT code (20 atoms): 49 s on 16 vCPUs (Intel Xeon).", "r²SCAN bands and permittivity of a strained layer in the DFT code (20 atoms): 80 s on 16 vCPUs (AMD EPYC).", "r²SCAN, HSE06, dielectric-dependent hybrid and spin–orbit levels of a strained layer in the DFT code (20 atoms): 96 s on 16 vCPUs (Intel Xeon).", "r²SCAN relaxation of a strained layer in the DFT code (20 atoms): 55 s on 16 vCPUs (AMD EPYC).", "r²SCAN bands and permittivity of a strained layer in the DFT code (20 atoms): 262 s on 16 vCPUs (AMD EPYC).", "r²SCAN, HSE06, dielectric-dependent hybrid and spin–orbit levels of a strained layer in the DFT code (20 atoms): 74 s on 16 vCPUs (AMD EPYC).", "r²SCAN relaxation of the superlattice (140 atoms): 68 s on 16 vCPUs (AMD EPYC)."]}